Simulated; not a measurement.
{"formula": "CsAgCl2", "space_group": "Cmcm", "property": "Seebeck coefficient against doping and temperature", "of": {"carriers": "holes"}, "method": {"name": "Boltzmann equation at a constant relaxation time, on HSE06's bands with spin–orbit coupling, as our own script fitted them to its levels and r²SCAN's", "program": "The DFT code and BoltzTraP2 26.3.1", "known_error": "In our only tests with gaps over 1 eV in r²SCAN, on three oxides and TiCoSb, whose gaps reach 2.2 eV, it fell short of all 14 measured coefficients, typically by a third. Our checks add no k-points between the lines that a note describes, so a value can occasionally be off by several times what they show, above all where many bands cross near an edge, as in a supercell."}, "notes": ["Each mass is that of one parabolic band with as many holes and the same conductivity or Seebeck coefficient.", "While one sign of carrier conducts, the coefficient depends on how the relaxation time changes with energy, and not on its length. The second set of values has scattering in proportion to the density of states, which in doped crystals missed measurements by more, nearly always falling short, and sometimes had the wrong sign.", "The highest power factor is sought among the dopings of 10¹⁷ to 10²¹ per cm³ that give the coefficient the carriers' own sign, and leave the Fermi level within 0.5 eV of the gap.", "Doping only moves the Fermi level in the static crystal's bands, which is crude at 10²¹ per cm³. Phonon drag and polarons are left out, and whether the crystal can be so doped or so heated isn't calculated.", "The remaining notes are on the crystal's structure and ground state.", "r²SCAN+rVV10 puts Cu's and Ag's filled d levels too high, so such a compound's gap is typically 1 to 2 eV too narrow, and can close."], "caution": "Some of these results are doubtful; see the notes after them.", "structure": {"cell": {"a": 4.348, "b": 19.109, "c": 5.576}, "sites": [["Cs", "4c", 0, 0.0838, 0.25], ["Ag", "4c", 0, 0.3007, 0.25], ["Cl", "4c", 0, 0.4325, 0.25], ["Cl", "4c", 0, 0.724, 0.25]], "relaxed_in": "r²SCAN+rVV10", "starting_structure": "a measured one from the Crystallography Open Database"}, "values": {"net_doping_per_cm3": [1e+18, 1e+19, 1e+20, 1e+21], "seebeck_coefficient_microvolt_per_K": {"300 K": [673, 475, 276, 88], "600 K": [732, 534, 336, 140], "900 K": [766, 567, 369, 171]}, "seebeck_coefficient_with_scattering_by_density_of_states_microvolt_per_K": {"300 K": [669, 471, 272, 82], "600 K": [725, 526, 328, 130], "900 K": [754, 556, 357, 158]}, "seebeck_coefficient_by_axis_microvolt_per_K": {"a": {"300 K": [674, 475, 277, 87], "600 K": [730, 532, 333, 136], "900 K": [760, 562, 363, 164]}, "b": {"300 K": [null, null, null, null], "600 K": [null, null, null, null], "900 K": [null, null, null, null]}, "c": {"300 K": [673, 475, 276, 88], "600 K": [733, 535, 336, 141], "900 K": [766, 568, 370, 172]}}, "conductivity_over_relaxation_time_1e18_per_ohm_m_s": {"300 K": [0.021, 0.21, 2.1, 20], "600 K": [0.02, 0.2, 2.0, 20], "900 K": [0.019, 0.19, 1.9, 19]}, "conductivity_over_relaxation_time_by_axis_1e18_per_ohm_m_s": {"a": {"300 K": [0.0075, 0.075, 0.75, 7.4], "600 K": [0.0073, 0.073, 0.73, 7.1], "900 K": [0.0069, 0.069, 0.69, 6.6]}, "b": {"300 K": [null, null, null, null], "600 K": [null, null, null, null], "900 K": [null, null, null, null]}, "c": {"300 K": [0.054, 0.54, 5.4, 53], "600 K": [0.052, 0.52, 5.2, 51], "900 K": [0.05, 0.5, 5.0, 49]}}, "fermi_level_below_the_valence_band_top_eV": {"300 K": [-0.15, -0.09, -0.02, 0.08], "600 K": [-0.33, -0.22, -0.09, 0.06], "900 K": [-0.54, -0.36, -0.18, 0.04]}, "conductivity_mass_in_electron_masses": {"300 K": [1.4, 1.4, 1.4, 1.4], "600 K": [1.4, 1.4, 1.4, 1.4], "900 K": [1.5, 1.5, 1.5, 1.5]}, "seebeck_mass_in_electron_masses": {"300 K": [4.0, 4.0, 3.9, 3.1], "600 K": [3.2, 3.2, 3.1, 2.8], "900 K": [2.7, 2.7, 2.7, 2.5]}, "highest_power_factor_over_relaxation_time_1e10_W_per_m_K2_s": {"300 K": 21, "600 K": 40, "900 K": 55}, "doping_at_that_power_factor_per_cm3": {"300 K": 4e+20, "600 K": 7e+20, "900 K": 9e+20}, "seebeck_coefficient_at_that_power_factor_microvolt_per_K": {"300 K": 168, "600 K": 172, "900 K": 177}, "gap_of_these_bands_eV": 3.77}, "ground_state": {"method": "r²SCAN+rVV10", "program": "dft", "energy_above_hull_meV_per_atom": 0, "magnetic_order": "none"}, "notes_on_the_results": {"notes": ["The bands are r²SCAN's, corrected by a fit to HSE06's own levels at 42 k-points. Near the edges the fit misses a point that is left out of it by about 1 meV, on average.", "The bands have a gap of 3.77 eV, against a gap of 2.85 eV in r²SCAN with spin–orbit coupling.", "Within 0.3 eV of their top, the valence bands have maxima at the zone-boundary point k = (0.5, 0.5, 0.5) (one valley, shared by 2 bands). Here k is in the reciprocal axes of the conventional cell. Valleys with a barrier of under 15 meV between them count as one. Where two bands cross, the interpolation can make the crossing look like a valley.", "The sums count the calculated bands' states within 1.2 eV of the band edges, with BoltzTraP2's limit on the Fermi function's argument (fd._FD_XMAX) set to 60. For the second set, our script finds the mean squared velocity at each energy in bins of 0.005 meV, on up to eight randomly shifted k-meshes.", "BoltzTraP2 interpolated the bands from 958 k-points that symmetry leaves distinct, and misses further points near the edges by about 1 meV. The crystal's lattice planes lie up to 9.6 Å apart, so each k-point near a band edge was put on a line of 16 across the zone, at right angles to those planes. As a check, the sums were repeated with lines of half as many, and with a Fourier series that is smoother from one line to the next, each time with other random shifts. That changes the given tables of Seebeck coefficients and conductivities by 1% or less, with a coefficient's size taken as at least 86 μV/K and at most 500. The values along an axis are null wherever it conducts under 2% as well as the best, since the fit's errors of a few meV can exceed the bands' own dispersion along it.", "The values without an axis are for grains of all orientations side by side. It can conduct under 5% as well along b as it does at best, so the coefficient there is of little use."]}, "run_times": {"this_property": ["r²SCAN single point, 2 runs (8 atoms): 7 s (40 k-points) and 11 s (160 k-points) on 4 vCPUs (AMD EPYC).", "r²SCAN single point with band energies, 4 runs (8 atoms, 40 k-points): from 6 s (bands at 10 k-points) to 14 s (bands at 76 k-points) on 4 vCPUs (AMD EPYC), summing to 37 s.", "r²SCAN+SOC single point with band energies, 4 runs (8 atoms, 40 k-points): from 9 s (bands at 12 k-points) to 31 s (bands at 150 k-points) on 16 vCPUs (AMD EPYC), summing to 85 s.", "r²SCAN+SOC single point with band energies (8 atoms, 40 k-points, bands at 6 k-points): 16 s on 4 vCPUs (AMD EPYC).", "Gaussian-process model of a hybrid's correction to the bands, 3 runs: 1 to 2 s each on 4 vCPUs (AMD EPYC), summing to 5 s.", "HSE06+SOC single point with band energies, 2 runs (8 atoms, 36 k-points, light settings): 55 s (bands at 12 k-points) and 78 s (bands at 18 k-points) on 16 vCPUs (AMD EPYC).", "r²SCAN+SOC single point with band energies, 4 runs (8 atoms, 40 k-points): from 29 s (bands at 162 k-points) to 32 s (bands at 161 k-points) on 16 vCPUs (Intel Xeon), summing to 2.1 min.", "BoltzTraP2, band interpolation and Boltzmann transport, 3 runs (8 atoms, 7 bands): from 16 s (508 irreducible k-points) to 22 s (958 irreducible k-points) on 4 vCPUs (AMD EPYC), summing to 59 s.", "BoltzTraP2, band interpolation and search for valleys (8 atoms, 7 bands, 319 irreducible k-points): 4 s on 4 vCPUs (AMD EPYC).", "Together these used 1.7 vCPU-hours."]}}